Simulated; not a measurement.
{"title": "Infrared bands before and after a step. Ga(CH₃)₃(g) → Ga(CH₃)₂* + CH₃*, at two bonded surface atoms (bare Si and bare Si) on otherwise H-covered Si(110)", "sort": "dissociative adsorption", "process": "epitaxy on Si from the vapour, or its doping, pretreatment or contamination", "equation": "Ga(CH₃)₃(g) → Ga(CH₃)₂* + CH₃*", "surface": "H-covered Si(110): unreconstructed. Each dangling bond bears H, except at the reacting site. The site is two bonded surface atoms (Si and Si), which are bare. What it costs to uncover a site isn't counted. In the equation, * marks a group on the surface.", "molecules": ["trimethylgallium"], "series": [{"series": "dissociative adsorption, as the reaction changes (crystal: Si; face: (110); cover of the other sites: H; at two bonded surface atoms (bare Si and bare Si))", "what_changes": "the reaction", "here": "Ga(CH₃)₃(g) → Ga(CH₃)₂* + CH₃*"}, {"series": "dissociative adsorption, as the face changes (reaction: Ga(CH₃)₃(g) → Ga(CH₃)₂* + CH₃*; crystal: Si; cover of the other sites: H)", "what_changes": "the face", "here": "(110), at two bonded surface atoms (bare Si and bare Si)"}, {"series": "dissociative adsorption, as the crystal changes (reaction: Ga(CH₃)₃(g) → Ga(CH₃)₂* + CH₃*; face: (110); cover of the other sites: H; site: two bonded surface atoms)", "what_changes": "the crystal", "here": "Si, at two bonded surface atoms (bare Si and bare Si)"}, {"series": "dissociative adsorption, as the site changes (reaction: Ga(CH₃)₃(g) → Ga(CH₃)₂* + CH₃*; crystal: Si; face: (110); cover of the other sites: H)", "what_changes": "the site", "here": "at two bonded surface atoms (bare Si and bare Si)"}], "method": {"structures": "The slab has 5 atomic layers, and was built at the bulk's r²SCAN+rVV10 lattice constants. Its lowest layer is held, as is the underside's ending of H. The top's reconstruction and cover were chosen, and weren't tested against others. A learned potential (or in a few steps a rule) proposed the step's product, and r²SCAN+rVV10 in our DFT code relaxed it and the surface before the step. Lower forms may exist. The periodic cell is 11.53 by 10.87 Å at 90°, with about 10 Å of vacuum along z. For this record each method relaxed all but the 24 held atoms again, in that same cell, by our quasi-Newton optimiser on VASP's forces, to 0.015 eV/Å unless a doubt says otherwise.", "dft": "Plane-wave PAW DFT in VASP 6.6.1, with a cutoff of 520 eV, a 2×2 mesh of k-points shifted from Γ by 0.5 and 0.5 of a step, Gaussian smearing of 0.02 eV, a dipole correction, and no spin unless a note says so. A value is r²SCAN+rVV10's unless it names another method.", "vibrations": "Each method's force constants are from central differences of its forces, at ±0.03 Å, or ±0.015 Å for an H on C, N, O, F or another H. Only the atoms whose positions are listed move: the added and the reacting groups, some other groups whose bond to H the step stretches, shortens or turns, and some of the atoms that hold them. The others are held in place, and atoms that a translation of the slab relates share their constants.", "bands": "A band gathers nearby modes with one assignment, and gives their summed intensity and their mean wavenumber, weighted by the intensities of r²SCAN+rVV10's modes. Another method's modes, and those with every moving H replaced by D, are matched by overlap, and left out where that is poor. Modes under 300 cm⁻¹ aren't given, nor the slab's own, nor most that are dark because like groups move out of phase. A band's coupling is the kinetic energy that the held neighbours would have as free masses, as a share of its own. It's stated from 4%, where the band is less sure, and the band is left out from 8%, or from 30% for a ligand's own motion. Some that are given still lie among the slab's own phonons, and would mix with them.", "assignments": "Our code makes the assignments, by each bond's share of the potential energy and the bends' kinetic energies. Shares are rough for bends, and for bonds in a ring or a bridge, so a name with a share under half is unsure too. “On” lists a group's bonded neighbours, and a dash says nothing of a bond's order. Symmetric and antisymmetric compare a bridge's bonds to like atoms, and otherwise the like bonds of the atom that is named first. A force constant is the Cartesian one between the bond's two atoms, along the bond, and not a valence one.", "intensities": "An intensity is the usual double-harmonic one, per mole of cells, for only the named directions of the field. The normal one is from the slope of the whole cell's dipole, so it includes the slab's screening, and is that for a field in the vacuum. That slope is found from the forces in fields of ±0.1 V/Å. The in-plane one sums both directions, from PBEsol's Born charges by perturbation theory, with no dipole correction. These are rough on so few k-points, and what their sum misses zero by is taken off the slab's own heavy atoms. ", "anharmonicity": "“With anharmonicity” is an estimate for stretches of H, which takes each bond as a Morse oscillator whose exponent is from DFT's forces at ±0.06 Å, with one exponent for all of a carbon's H. It's rough for hydrogen-bonded groups."}, "known_errors": ["Against 31 measured bands of groups on semiconductors, r²SCAN+rVV10's wavenumbers (with anharmonicity for stretches of H, and otherwise harmonic) are a median 0.6% off, or 12 cm⁻¹, with 12 too high. 30 are within 6%, and the worst is 7% off. Of 23 differences of 20 cm⁻¹ or more between like bands, 23 have the right sign, and their median error is 30%. That passed our marks, which were a median of 2.5%, nine in ten within 6%, four signs in five, and differences to 50%.", "Intensities weren't checked on surfaces. In 21 measured bands of 8 small gases, r²SCAN+rVV10's are a median 18% off, and lie between 0.7 and 1.6 times the measured ones, which are themselves unsure by 10 to 20%.", "The former's intensities of over 10 km/mol changed by a median of under 1% (at most 87%).", "The former's intensities of over 10 km/mol changed by a median 3% (at most 25%).", "Wavenumbers are unscaled, and are for this one structure at rest, with its periodic images moving in phase. Overtones, Fermi resonances, line widths, temperature, other conformers and sites, and coupling to groups that are held are all left out."], "before_the_step": {"moving_atoms": "Si₂H₂", "modes_given": "6 of 12", "bands": [{"assignment": "Si–H stretch of SiH on three Si", "at": "Si3 Si10", "modes": 2, "harmonic_per_cm": {"r²SCAN+rVV10": 2156, "rev-vdW-DF2": 2080, "PBEsol": 2089}, "with_anharmonicity_per_cm": 2077, "harmonic_with_D_per_cm": 1551, "bond_Å": {"r²SCAN+rVV10": 1.493, "rev-vdW-DF2": 1.506, "PBEsol": 1.508}, "force_constant_eV_per_Å2": 16.0}, {"assignment": "bend of SiH on three Si", "at": "Si3 Si10", "modes": 4, "harmonic_per_cm": {"r²SCAN+rVV10": 630, "rev-vdW-DF2": 607, "PBEsol": 591}, "range_per_cm": [589, 649], "harmonic_with_D_per_cm": 470, "normal_intensity_km_per_mol": {"r²SCAN+rVV10": 1.9, "rev-vdW-DF2": 1.9, "PBEsol": 1.3}}], "agreement": "rev-vdW-DF2's wavenumbers lie a mean 3.6% below r²SCAN+rVV10's. PBEsol's wavenumbers lie a mean 4.6% below r²SCAN+rVV10's.", "positions_Å": "Si3 7.64 1.34 13.56; Si10 1.92 -2.72 13.64; H74 7.56 0.48 14.78; H80 1.91 -1.87 14.87"}, "after_the_step": {"moving_atoms": "GaSi₄C₃H₁₁", "modes_given": "33 of 57", "bands": [{"assignment": "antisymmetric C–H stretch of CH₃ on Si", "at": "C84", "modes": 2, "harmonic_per_cm": {"r²SCAN+rVV10": 3103, "rev-vdW-DF2": 3019, "PBEsol": 3030}, "range_per_cm": [3087, 3108], "with_anharmonicity_per_cm": 2974, "harmonic_with_D_per_cm": 2296, "normal_intensity_km_per_mol": {"r²SCAN+rVV10": 0.0, "rev-vdW-DF2": 0.1, "PBEsol": 0.0}, "in_plane_intensity_km_per_mol": {"PBEsol": 0.5}, "bond_Å": {"r²SCAN+rVV10": 1.093, "rev-vdW-DF2": 1.102, "PBEsol": 1.104}, "force_constant_eV_per_Å2": 30.2}, {"assignment": "antisymmetric C–H stretch of CH₃ on Ga", "at": "C88 C92", "modes": 4, "harmonic_per_cm": {"r²SCAN+rVV10": 3099, "rev-vdW-DF2": 3019, "PBEsol": 3037}, "range_per_cm": [3079, 3129], "by_field_per_cm": {"normal": 3109, "in_plane": 3096}, "with_anharmonicity_per_cm": 2971, "harmonic_with_D_per_cm": 2292, "normal_intensity_km_per_mol": {"r²SCAN+rVV10": 9.8, "rev-vdW-DF2": 9.3, "PBEsol": 6.3}, "in_plane_intensity_km_per_mol": {"PBEsol": 33}, "bond_Å": {"r²SCAN+rVV10": 1.093, "rev-vdW-DF2": 1.101, "PBEsol": 1.103}, "force_constant_eV_per_Å2": 30.4}, {"assignment": "symmetric C–H stretch of CH₃ on Ga", "at": "C88 C92", "share_percent": 79, "mixed_with": "symmetric C–H stretch of CH₃ on Si (21%)", "modes": 2, "harmonic_per_cm": {"r²SCAN+rVV10": 3012, "rev-vdW-DF2": 2937, "PBEsol": 2947}, "range_per_cm": [3003, 3014], "with_anharmonicity_per_cm": 2884, "harmonic_with_D_per_cm": 2160, "normal_intensity_km_per_mol": {"r²SCAN+rVV10": 4.3, "rev-vdW-DF2": 8.0, "PBEsol": 4.9}, "in_plane_intensity_km_per_mol": {"PBEsol": 8.4}, "bond_Å": {"r²SCAN+rVV10": 1.094, "rev-vdW-DF2": 1.102, "PBEsol": 1.104}, "force_constant_eV_per_Å2": 30.2}, {"assignment": "symmetric C–H stretch of CH₃ on Si", "at": "C84", "share_percent": 58, "mixed_with": "symmetric C–H stretch of CH₃ on Ga (41%)", "modes": 1, "harmonic_per_cm": {"r²SCAN+rVV10": 3002, "rev-vdW-DF2": 2926, "PBEsol": 2932}, "with_anharmonicity_per_cm": 2873, "harmonic_with_D_per_cm": 2154, "normal_intensity_km_per_mol": {"r²SCAN+rVV10": 7.6, "rev-vdW-DF2": 3.4, "PBEsol": 2.4}, "in_plane_intensity_km_per_mol": {"PBEsol": 4.7}, "bond_Å": {"r²SCAN+rVV10": 1.094, "rev-vdW-DF2": 1.103, "PBEsol": 1.104}, "force_constant_eV_per_Å2": 30.0}, {"assignment": "Si–H stretch of SiH on three Si", "at": "Si3 Si10", "modes": 2, "harmonic_per_cm": {"r²SCAN+rVV10": 2123, "rev-vdW-DF2": 2048, "PBEsol": 2045}, "range_per_cm": [2116, 2142], "with_anharmonicity_per_cm": 2043, "harmonic_with_D_per_cm": 1526, "bond_Å": {"r²SCAN+rVV10": 1.498, "rev-vdW-DF2": 1.511, "PBEsol": 1.514}, "force_constant_eV_per_Å2": 15.4}, {"assignment": "antisymmetric deformation of CH₃ on Ga", "at": "C88 C92", "mixed_with": "antisymmetric deformation of CH₃ on Si (15%)", "modes": 4, "harmonic_per_cm": {"r²SCAN+rVV10": 1437, "rev-vdW-DF2": 1397, "PBEsol": 1371}, "range_per_cm": [1431, 1441], "harmonic_with_D_per_cm": 1039, "normal_intensity_km_per_mol": {"r²SCAN+rVV10": 0.7, "rev-vdW-DF2": 0.8, "PBEsol": 2.2}, "in_plane_intensity_km_per_mol": {"PBEsol": 41}}, {"assignment": "antisymmetric deformation of CH₃ on Si", "at": "C84", "share_percent": 69, "mixed_with": "antisymmetric deformation of CH₃ on Ga (31%)", "modes": 2, "harmonic_per_cm": {"r²SCAN+rVV10": 1435, "rev-vdW-DF2": 1397, "PBEsol": 1369}, "range_per_cm": [1430, 1435], "harmonic_with_D_per_cm": 1037, "normal_intensity_km_per_mol": {"r²SCAN+rVV10": 2.0, "rev-vdW-DF2": 1.9, "PBEsol": 1.1}, "in_plane_intensity_km_per_mol": {"PBEsol": 20}}, {"assignment": "umbrella of CH₃ on Si", "at": "C84", "modes": 1, "harmonic_per_cm": {"r²SCAN+rVV10": 1244, "rev-vdW-DF2": 1216, "PBEsol": 1188}, "harmonic_with_D_per_cm": 970, "normal_intensity_km_per_mol": {"r²SCAN+rVV10": 4.9, "rev-vdW-DF2": 4.0, "PBEsol": 5.0}, "in_plane_intensity_km_per_mol": {"PBEsol": 3.0}}, {"assignment": "umbrella of CH₃ on Ga", "at": "C88 C92", "modes": 2, "harmonic_per_cm": {"r²SCAN+rVV10": 1201, "rev-vdW-DF2": 1171, "PBEsol": 1150}, "range_per_cm": [1195, 1201], "harmonic_with_D_per_cm": 930, "normal_intensity_km_per_mol": {"r²SCAN+rVV10": 2.1, "rev-vdW-DF2": 1.1, "PBEsol": 2.6}, "in_plane_intensity_km_per_mol": {"PBEsol": 9.0}}, {"assignment": "rock of CH₃ on Si", "at": "C84", "share_percent": 72, "mixed_with": "rock of CH₃ on Ga (21%)", "modes": 2, "harmonic_per_cm": {"r²SCAN+rVV10": 777, "rev-vdW-DF2": 763, "PBEsol": 751}, "range_per_cm": [775, 779], "harmonic_with_D_per_cm": 612, "normal_intensity_km_per_mol": {"r²SCAN+rVV10": 13, "rev-vdW-DF2": 18, "PBEsol": 31}, "in_plane_intensity_km_per_mol": {"PBEsol": 200}}, {"assignment": "rock of CH₃ on Ga", "at": "C88 C92", "share_percent": 53, "mixed_with": "rock of CH₃ on Si (42%)", "modes": 1, "harmonic_per_cm": {"r²SCAN+rVV10": 773, "rev-vdW-DF2": 757, "PBEsol": 745}, "harmonic_with_D_per_cm": 601, "normal_intensity_km_per_mol": {"r²SCAN+rVV10": 25, "rev-vdW-DF2": 15, "PBEsol": 3.3}, "in_plane_intensity_km_per_mol": {"PBEsol": 230}}, {"assignment": "rock of CH₃ on Ga", "at": "C88 C92", "modes": 2, "harmonic_per_cm": {"r²SCAN+rVV10": 693, "rev-vdW-DF2": 682, "PBEsol": 675}, "range_per_cm": [690, 694], "harmonic_with_D_per_cm": 535, "normal_intensity_km_per_mol": {"r²SCAN+rVV10": 2.5, "rev-vdW-DF2": 1.5, "PBEsol": 2.7}, "in_plane_intensity_km_per_mol": {"PBEsol": 52}}, {"assignment": "Si–C stretch of CH₃ on Si", "at": "C84", "share_percent": 72, "modes": 1, "harmonic_per_cm": {"r²SCAN+rVV10": 679, "rev-vdW-DF2": 660, "PBEsol": 667}, "harmonic_with_D_per_cm": 632, "normal_intensity_km_per_mol": {"r²SCAN+rVV10": 0.2, "rev-vdW-DF2": 0.6, "PBEsol": 0.3}, "in_plane_intensity_km_per_mol": {"PBEsol": 5.8}, "bond_Å": {"r²SCAN+rVV10": 1.891, "rev-vdW-DF2": 1.904, "PBEsol": 1.893}, "force_constant_eV_per_Å2": 12.7}, {"assignment": "bend of SiH on three Si", "at": "Si3 Si10", "modes": 4, "harmonic_per_cm": {"r²SCAN+rVV10": 624, "rev-vdW-DF2": 603, "PBEsol": 590}, "range_per_cm": [614, 637], "harmonic_with_D_per_cm": 471}, {"assignment": "rock of CH₃ on Ga", "at": "C88 C92", "share_percent": 55, "mixed_with": "bend of SiH on three Si (42%)", "modes": 1, "harmonic_per_cm": {"r²SCAN+rVV10": 613, "rev-vdW-DF2": 607}, "harmonic_with_D_per_cm": 458, "normal_intensity_km_per_mol": {"r²SCAN+rVV10": 0.1, "rev-vdW-DF2": 0.0}}, {"assignment": "antisymmetric Ga–C stretch of CH₃ on Ga", "at": "C88 C92", "modes": 1, "harmonic_per_cm": {"r²SCAN+rVV10": 565, "rev-vdW-DF2": 544, "PBEsol": 560}, "harmonic_with_D_per_cm": 512, "normal_intensity_km_per_mol": {"r²SCAN+rVV10": 0.1, "rev-vdW-DF2": 0.1, "PBEsol": 0.1}, "in_plane_intensity_km_per_mol": {"PBEsol": 53}, "bond_Å": {"r²SCAN+rVV10": 1.969, "rev-vdW-DF2": 1.982, "PBEsol": 1.963}, "force_constant_eV_per_Å2": 11.2}, {"assignment": "symmetric Ga–C stretch of CH₃ on Ga", "at": "C88 C92", "modes": 1, "harmonic_per_cm": {"r²SCAN+rVV10": 537, "rev-vdW-DF2": 513, "PBEsol": 529}, "harmonic_with_D_per_cm": 488, "normal_intensity_km_per_mol": {"r²SCAN+rVV10": 13, "rev-vdW-DF2": 12, "PBEsol": 12}, "in_plane_intensity_km_per_mol": {"PBEsol": 6.5}, "bond_Å": {"r²SCAN+rVV10": 1.969, "rev-vdW-DF2": 1.982, "PBEsol": 1.963}, "force_constant_eV_per_Å2": 11.2}], "agreement": "rev-vdW-DF2's wavenumbers lie a mean 2.6% below r²SCAN+rVV10's, and it agrees on the order of 28 of 28 pairs of bands 20 to 200 cm⁻¹ apart. PBEsol's wavenumbers lie a mean 3.1% below r²SCAN+rVV10's, and it agrees on the order of 22 of 22 pairs of bands 20 to 200 cm⁻¹ apart.", "positions_Å": "Si2 3.83 1.31 13.68; Si3 7.68 1.35 13.59; Si5 5.75 2.67 13.68; Si10 1.92 -2.71 13.59; H74 7.74 0.47 14.79; H80 1.95 -1.84 14.81; Ga83 3.72 0.36 15.91; C84 5.77 3.59 15.33; H85 6.61 4.28 15.40; H86 4.84 4.15 15.48; H87 5.86 2.85 16.13; C88 5.30 -0.18 16.94; H89 5.36 0.47 17.82; H90 5.17 -1.20 17.30; H91 6.24 -0.12 16.39; C92 2.04 0.47 16.93; H93 1.33 -0.30 16.61; H94 2.25 0.33 18.00; H95 1.55 1.44 16.79"}, "difference_spectrum": {"about": "r²SCAN+rVV10's harmonic spectrum of the moving groups alone, after the step less before, for a field along the normal, with Gaussian lines 20 cm⁻¹ wide at half height. These are its largest peaks above 950 cm⁻¹ that come from the bands given, each as the km/mol of one line of the same height. A band that only shifts makes a loss beside a gain, though one of the two can be too low or too weak to be listed. Gases aren't included. Nor are any groups that were held, whose intensities can change by as much or more, as an adsorbate screens or turns them.", "peaks": [{"per_cm": 3109, "gain": 7.9, "mostly": "antisymmetric C–H stretch of CH₃ on Ga"}, {"per_cm": 3005, "gain": 9.9, "mostly": "symmetric C–H stretch of CH₃ on Si"}, {"per_cm": 2158, "mostly": "Si–H stretch of SiH on three Si"}, {"per_cm": 2137, "mostly": "Si–H stretch of SiH on three Si"}, {"per_cm": 2116, "mostly": "Si–H stretch of SiH on three Si"}, {"per_cm": 1432, "gain": 2.5, "mostly": "antisymmetric deformation of CH₃ on Si"}, {"per_cm": 1244, "gain": 4.9, "mostly": "umbrella of CH₃ on Si"}, {"per_cm": 1200, "gain": 2.1, "mostly": "umbrella of CH₃ on Ga"}], "held_groups": "By PBEsol's forces in fields of ±0.1 V/Å, and with each bond as a local mode, the held bonds' stretches' summed normal intensity goes from 61 to 46 km/mol for 8 Si–H."}, "run_times": ["r²SCAN+rVV10 relaxation in VASP, after a rough warm-up in PBEsol, 2 runs (82 to 95 atoms): 321 to 1,034 s each on 32 vCPUs (AMD EPYC).", "r²SCAN+rVV10 force constants and dipole derivatives by finite differences in VASP, after a rough warm-up in PBEsol, 6 runs (82 to 95 atoms): 2,893 to 8,007 s each on 32 vCPUs (AMD EPYC).", "r²SCAN+rVV10 forces in two fields along the normal in VASP, after a rough warm-up in PBEsol, 2 runs (82 to 95 atoms): 356 to 523 s each on 32 vCPUs (AMD EPYC).", "rev-vdW-DF2 relaxation in VASP, after a rough warm-up in PBEsol, 2 runs (82 to 95 atoms): 1,021 to 1,293 s each on 16 vCPUs (AMD EPYC).", "rev-vdW-DF2 force constants and dipole derivatives by finite differences in VASP, after a rough warm-up in PBEsol, 4 runs (82 to 95 atoms): 2,187 to 12,295 s each on 16 vCPUs (AMD EPYC).", "rev-vdW-DF2 forces in two fields along the normal in VASP, after a rough warm-up in PBEsol, 2 runs (82 to 95 atoms): 441 to 777 s each on 16 vCPUs (AMD EPYC).", "PBEsol relaxation in VASP, after a rough warm-up in PBEsol, 2 runs (82 to 95 atoms): 325 to 630 s each on 16 vCPUs (AMD EPYC).", "PBEsol force constants and dipole derivatives by finite differences in VASP, after a rough warm-up in PBEsol, 4 runs (82 to 95 atoms): 1,589 to 3,796 s each on 16 vCPUs (AMD EPYC, Intel Xeon).", "PBEsol Born charges by perturbation theory in VASP, after a rough warm-up in PBEsol, 2 runs (82 to 95 atoms): 1,225 to 1,681 s each on 16 vCPUs (AMD EPYC).", "PBEsol forces in two fields along the normal in VASP, after a rough warm-up in PBEsol, 2 runs (82 to 95 atoms): 242 to 574 s each on 16 vCPUs (AMD EPYC)."]}